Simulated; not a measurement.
{"formula": "LiNbO2", "space_group": "R3m", "property": "point defect", "of": {"defect": "Li vacancy"}, "method": {"name": "r²SCAN supercell at one k-point, searched from several starting structures in PBEsol, corrected for its size, and set against HSE06's band edges", "program": "VASP 6.6.1, with our DFT code for the band edges and the permittivity, and pydefect 0.10.1 for the correction"}, "notes": ["Charges from +3 to −1 were calculated, in a supercell of 80 atoms whose images lie 9.9 Å apart. There, at one mean-value k-point, away from Γ, VASP relaxed eleven defect structures with PBEsol, and then, with r²SCAN, the best at each charge that the defect held. A relaxation stops, often at its first step in the second functional, once it is predicted to gain under 4 meV more in the first or 8 meV in the second, and that gain is counted. One that runs out of steps may have up to 50 meV left. The size correction (after Kumagai and Oba) uses a static permittivity of 8.3 to 18.1 by axis.", "In such a compound of Nb, HSE06's gap may be too wide as well as too narrow, and the levels' depths err with it. The edges' error also passes into the formation energies of charged states, and of those with a shallow or localised carrier.", "The remaining notes are on the crystal's structure and ground state.", "The gap in r²SCAN is typically 20 to 30% too narrow, by our tests."], "values": {"host_band_gap_eV": 2.45, "stable_charges": [0, -1], "transition_levels": [{"charges": "0/-1", "above_valence_band_eV": 0.05, "below_conduction_band_eV": 2.4, "kind": "shallow acceptor"}], "formation_energy_with_fermi_level_at_valence_band_top_eV": {"0": 0.59, "-1": 0.64}, "formation_energy_with_fermi_level_in_mid_gap_eV": -0.58, "growth_for_these_energies": {"favours_the_defect": "most", "chemical_potentials_from_elements_at_0_K_eV": {"Li": -1.95}, "in_equilibrium_with": ["solid NbO₂ from the Materials Project"]}, "opposite_growth": {"chemical_potentials_from_elements_at_0_K_eV": {"Li": -0.52}, "in_equilibrium_with": ["elemental Nb", "solid Li₂O from the Materials Project"], "adds_to_formation_energy_eV": 1.42}}, "structure": {"cell": {"a": 2.896, "c": 15.904}, "sites": [["Li", "3a", 0, 0, 0], ["Nb", "3a", 0, 0, 0.1717], ["O", "3a", 0, 0, 0.4216], ["O", "3a", 0, 0, 0.5889]], "relaxed_in": "r²SCAN", "starting_structure": "a calculated one from the Alexandria database"}, "ground_state": {"method": "r²SCAN", "program": "our DFT code", "energy_above_hull_meV_per_atom": 26, "magnetic_order": "none"}, "notes_on_the_results": {"notes": ["Aligned by the mean electrostatic potential, HSE06's valence-band top lies 0.32 eV below r²SCAN's, and its conduction-band bottom 0.29 eV above r²SCAN's, whose gap is 1.83 eV with the supercell's settings. Unless it is said below, a deep level stays put while those edges move, so its depth changes by that edge's shift.", "The level (0/−1) is shallow: no deeper state of its hole was found by a search that began in PBEsol, and a hydrogen-like model with a calculated band mass of 0.68 free-electron masses binds it by roughly 0.047 eV.", "At a charge of −1, its 6 nearest O (at first 2.08 to 2.18 Å away) move about 0.05 Å outwards.", "O₂ is taken as no richer than at 1000 K and 1 bar, and all else is at 0 K. With the Fermi level less than 1.81 eV below the conduction-band bottom its energy is below zero, so it would form until it had pushed the Fermi level back.", "The remaining notes are on the crystal's structure and ground state.", "The crystal lies 26 meV per atom above another structure of this formula, a measured one (COD 1008671) in space group P6_3/mmc."], "on_the_method": {"known_error": "This sort of defect wasn't checked systematically, but donors' levels deeper than 0.1 eV were 0.4 eV from measured ones on average, and anion vacancies' 0.6 eV; formation energies were 0.5 eV off for Schottky and Frenkel pairs, nearly all in halides, and a like calculation of neutral oxygen vacancies was 0.8 eV off."}}, "run_times": {"this_property": ["Our DFT code, r²SCAN single point (4 atoms, 256 k-points): 6 s on 4 vCPUs (AMD EPYC).", "Our DFT code, HSE06 single point with band energies (4 atoms, 256 k-points, bands at 2 k-points): 16 s on 16 vCPUs (AMD EPYC).", "Our DFT code, r²SCAN single point with band energies (4 atoms, 500 k-points, bands at 4 k-points): 5 s on 4 vCPUs (AMD EPYC).", "Our DFT code, r²SCAN DFPT Γ-point phonons, permittivity and Born charges with their ground state (4 atoms, 400 k-points, further k-points of its own for the field's response): 21 s on 4 vCPUs (AMD EPYC).", "pydefect, finite-size charge corrections, 10 runs: 2 to 3 s each on 4 vCPUs (AMD EPYC), summing to 28 s.", "Its runs, timed or not, include those on the perfect crystal, and any on an element, but not those behind its hull of competing phases."]}}